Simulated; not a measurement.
{"formula": "CaY3Ru", "space_group": "P2_1/m", "property": "electric field gradients and quadrupole couplings", "method": {"name": "r²SCAN", "program": "dft", "known_error": "In our tests on 74 crystals, none a known magnet or with a U, 83 quadrupole couplings lay typically 10% from the measured ones, but small ones can be far off, and in four salts with nearly degenerate d orbitals Fe's Mössbauer splittings were mostly 1.6 to 3 times too large."}, "notes": ["The gradients are for atoms at rest. Vzz is the tensor's principal value of largest size. A coupling is the size of eQVzz/h, for the isotope's tabulated quadrupole moment Q (Stone, IAEA, INDC(NDS)-0833, 2021). A site's number counts its element's sites in the structure's order.", "The gradients are those of the magnetic state, whose order, uneven filling of the orbitals or slight distortion can give a site a gradient or an asymmetry that the structure's symmetry forbids. Where it makes a site's atoms differ, the largest is given. An NQR line leaves out the hyperfine field of that order, which would split it."], "caution": "Some of these results are doubtful; see the notes after them.", "values": {"sites": {"Ca": {"Vzz_1e21_V_per_m2": -1.21, "asymmetry": 0.14, "Vzz_axis": "towards a neighbouring Y", "isotope": "43Ca", "quadrupole_coupling_size_MHz": 1.19, "highest_NQR_line_MHz": 0.255}, "Y1": {"Vzz_1e21_V_per_m2": 2.64, "asymmetry": 0.52}, "Y2": {"Vzz_1e21_V_per_m2": 4.38, "asymmetry": 0.73}, "Y3": {"Vzz_1e21_V_per_m2": 6.12, "asymmetry": 0.15}, "Ru": {"Vzz_1e21_V_per_m2": -5.72, "asymmetry": 0.29, "isotope": "101Ru", "quadrupole_coupling_size_MHz": 63.6, "highest_NQR_line_MHz": 18.8}}}, "structure": {"cell": {"a": 9.043, "b": 3.727, "c": 9.25, "beta": 104.97}, "sites": [["Ca", "2e", 0.0243, 0.25, 0.1849], ["Y", "2e", 0.1981, 0.25, 0.5826], ["Y", "2e", 0.3394, 0.25, 0.9756], ["Y", "2e", 0.5964, 0.25, 0.6687], ["Ru", "2e", 0.5957, 0.25, 0.2384]], "relaxed_in": "r²SCAN", "starting_structure": "a calculated one from the Open Quantum Materials Database"}, "ground_state": {"method": "r²SCAN", "program": "dft", "energy_above_hull_meV_per_atom": 64, "magnetic_order": "ferromagnetic", "kind_of_order_is_decided_in_this_method": false}, "notes_on_the_results": {"notes": ["At Y1, Y2, Y3 and Ru, a coarser mesh of k-points may change the gradient by up to a quarter, or by 0.04 × 10²¹ V/m² where it is small.", "The remaining notes are on the crystal's structure and ground state.", "The magnetic order is undecided, since a rougher run with opposed spins, which are slight within the atomic spheres, ended near or below parallel spins and wasn't followed up. DFT often gives a metal weak moments that the real one lacks, so this one's may not be real."]}, "run_times": {"this_property": ["r²SCAN single point with electric field gradients, 2 runs (10 atoms, spin-polarised): 2.5 min (630 k-points) and 3.9 min (1,296 k-points) on 16 vCPUs (AMD EPYC)."]}}